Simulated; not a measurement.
{"formula": "CsK3As2O5", "space_group": "Cm", "property": "orbital make-up of the electronic states", "method": {"name": "r²SCAN, with Löwdin's projections of the states", "program": "our DFT code", "known_error": "In our tests on 61 crystals, our DFT code and VASP agreed within 0.05 eV on a centre and 1 point on a share nine times in ten, but another choice of orbitals often changes a share by 10 to 60% of itself, and typically moves a centre by 0.1 eV, or by 0.3 for an early metal's d and 0.7 for a metal's p."}, "notes": ["Our DFT code projects the states on free atoms' orbitals, made orthogonal by Löwdin's method, and our own script averages over energy, so counts and shares are approximate.", "A shell's centre is the mean energy of the middle 80% of its filled states, over all its element's atoms, and its marks are the means around their 10% and 90% points. Its count includes its share of the bonds, so a formally empty shell has one too.", "What a shell has below the lowest energy that is counted, as in the 2s bands of N, O and F, is left out, so its count can be short.", "Energies are from the valence-band top, and states are counted down to −12 eV, or −17 for Cs 5p, K 3p and As 4s. A shell may have gaps between its marks, so its centre is a mean and needn't be a level. Weight in a distant band can pull a mark far out, and the centre too.", "The shares of the highest filled and the lowest empty state are means over any states that are degenerate with them. Those within 0.3 eV can differ, since a flatter band nearby can outweigh that state.", "The empty d shell of Cs isn't projected on, so the other atoms' shares take in part of that weight.", "These states are calculated without spin–orbit coupling, which would split Cs 5p.", "The remaining notes are on the crystal's structure and ground state.", "The gap in r²SCAN is typically 20 to 30% too narrow, by our tests."], "caution": "Some of these results are doubtful; see the notes after them.", "structure": {"cell": {"a": 9.44, "b": 6.485, "c": 7.53, "beta": 99.82}, "sites": [["Cs", "2a", 0, 0, 0], ["K", "2a", 0.0001, 0, 0.5056], ["K", "2a", 0.3313, 0, 0.36], ["K", "2a", 0.6617, 0, 0.6523], ["As", "2a", 0.3678, 0, 0.8307], ["As", "2a", 0.6552, 0, 0.2053], ["O", "2a", 0.5564, 0, 0.9684], ["O", "4b", 0.0849, 0.2923, 0.3059], ["O", "4b", 0.3856, 0.2071, 0.691]], "relaxed_in": "r²SCAN", "starting_structure": "a calculated one from the Open Quantum Materials Database"}, "values": {"filled_shells": {"Cs 5p": {"electrons_per_atom": 5.9, "centre_eV": -7.64, "lower_mark_eV": -7.8, "upper_mark_eV": -6.9}, "K 3p": {"electrons_per_atom": 6.0, "centre_eV": -12.94, "lower_mark_eV": -13.3, "upper_mark_eV": -12.7}, "As 4s": {"electrons_per_atom": 1.2, "centre_eV": -7.26, "lower_mark_eV": -9.7, "upper_mark_eV": -0.4}, "As 4p": {"electrons_per_atom": 1.9, "centre_eV": -3.58, "lower_mark_eV": -6.0, "upper_mark_eV": -0.5}, "O 2p": {"electrons_per_atom": 5.1, "centre_eV": -2.42, "lower_mark_eV": -5.6, "upper_mark_eV": -0.8}}, "shares_within_0.3_eV_of_the_valence_band_top_percent": {"O 2p": 60, "As 4p": 20, "As 4s": 12, "the rest": 8}, "shares_within_0.3_eV_of_the_conduction_band_bottom_percent": {"As 4p": 40, "O 2p": 15, "As 4s": 1, "the rest": 44}, "shares_of_the_highest_filled_state_percent": {"O 2p": 60, "As 4p": 21, "As 4s": 13, "the rest": 6}, "shares_of_the_lowest_empty_state_percent": {"As 4p": 36, "O 2p": 13, "the rest": 51}}, "ground_state": {"method": "r²SCAN", "program": "our DFT code", "energy_above_hull_meV_per_atom": 43, "magnetic_order": "none"}, "notes_on_the_results": {"notes": ["The highest energy at which Cs 5p holds most of the states is −7.50 eV, and the next band begins 2.15 eV above that. The highest energy at which K 3p holds most of the states is −12.65 eV, and the next band begins 2.80 eV above that.", "The rest of the states lies in shells that aren't named, such as most elements' outer s, or in no orbital, as between the atoms. At the conduction-band bottom it is so large that the named shells are a poor description. Most metals' empty p shells aren't projected on, so their neighbours' counts and shares take in part of that weight."]}, "run_times": {"this_property": ["Our DFT code, r²SCAN single point with density of states (11 atoms, 100 k-points, 968-point k-mesh for the density of states): 32 s on 16 vCPUs (AMD EPYC)."]}}